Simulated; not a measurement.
{"material": "amorphous Al₀.₉Ta₀.₁O₁.₁₆N₀.₂₉ on monolayer WS₂", "family": "amorphous insulators on monolayer channels", "design": {"channel": "WS2", "host": "Al", "guest": "Ta", "share": 0.1, "nitrogen": 0.2}, "what": "one cell of amorphous Al₀.₉Ta₀.₁O₁.₁₆N₀.₂₉", "formula": "Al45Ta5N14O59", "method": "Quenched from the melt with the learned potential PET-MAD, which also gave the vibrations, and relaxed with its cell in r²SCAN (our DFT code). The gap with vibrations is from one snapshot, so its difference from the gap at rest is noisy. A gap is at Γ. It passes over one filled level for every 20 anions, and up to as many empty ones that are spread over fewer than ten atoms. The number of empty levels that are passed over is 2 in r²SCAN, 0 in HSE06, and in dielectric-dependent PBE0 0 at rest and 2 in the snapshot. So those four gaps may not all end on the same level. With no empty level passed over in each, and the same filled ones, the gaps would be 3.80, 4.78, 5.98 and 5.23 eV. Our DFT code is version 0.2.0, and VASP is version 6.6.1, in our patched build r10. PET-MAD gives forces in two ways, as the gradient of its energy and by a quicker direct prediction, which needn't agree with it. This cell was quenched with the gradient, and the glasses in the method's own check against measurements with the direct forces. The optical permittivity is from r²SCAN in VASP.", "check_against_measurements": {"summary": "This method failed its check, against 20 barriers for holes by photoemission on MoS₂ and WS₂ of one or more layers. A change of insulator was 1.31 eV off (root mean square), where 0.5 was allowed and predicting no change gives 1.28. The values were 1.0 eV off, and the worst, one each of TiO₂ and ZnO, 2.5 eV. Three changes of channel on silica were 0.95 eV off, against 0.57. Six conduction edges by internal photoemission were from 0.4 eV too low to 1.4 eV too high. These figures are from before hydrogen was tethered to the anions in the melt. The channel's gap, which the barrier for electrons subtracts, is unchecked, as are the density, the permittivity and the bonds.", "properties": {}}, "caveats": ["By our own rule, a cell is partly crystallised if its cations' strongest Bragg peak is over half a perfect crystal's. Glassy ones have 0.15 to 0.4 of it, and some lie between.", "The hybrid's gaps of these glasses can miss those of real films by about 2 eV either way. Silica's is 9.9 eV against a measured 8.9 (Afanas'ev and Stesmans, 2000)."], "quench_ps": 13.8, "partly_crystallised": false, "density_g_cm3": 3.908, "optical_permittivity_zz": 3.325, "gap_ev": {"r2scan": 4.001, "hse06": 4.776, "dielectric_dependent_pbe0": 5.981, "dielectric_dependent_pbe0_with_vibrations": null}, "cations": {"Al": {"anions_around": 4.489, "median_bond_angstrom": 1.827}, "Ta": {"anions_around": 6.2, "median_bond_angstrom": 2.041}}, "largest_force_left_ev_angstrom": 0.015, "structure_from_learned_potential": {"lattice_angstrom": [[11.153, 0.0, 0.0], [0.0, 11.153, 0.0], [0.0, 0.0, 11.153]], "sites_fractional": [["O", 0.0974, 0.1758, 0.5898], ["O", 0.1923, 0.5135, 0.9833], ["N", 0.1403, 0.2747, 0.3763], ["O", 0.8096, 0.5853, 0.9018], ["Al", 0.3083, 0.9627, 0.3733], ["O", 0.1765, 0.3038, 0.7922], ["Al", 0.1679, 0.4648, 0.8343], ["O", 0.3579, 0.1348, 0.7699], ["Al", 0.2655, 0.1605, 0.1366], ["O", 0.2771, 0.7055, 0.5556], ["O", 0.5088, 0.0658, 0.586], ["O", 0.5437, 0.8199, 0.5618], ["Al", 0.4359, 0.6803, 0.5474], ["N", 0.6236, 0.796, 0.8681], ["Al", 0.9993, 0.2269, 0.4555], ["N", 0.7502, 0.7315, 0.6896], ["Al", 0.5945, 0.3424, 0.8798], ["Al", 0.4682, 0.5098, 0.7286], ["Al", 0.7789, 0.8707, 0.8095], ["Al", 0.1175, 0.6756, 0.6114], ["Al", 0.5662, 0.9596, 0.481], ["Ta", 0.257, 0.6698, 0.3739], ["Al", 0.2269, 0.2001, 0.4991], ["Al", 0.3385, 0.4199, 0.2467], ["O", 0.3691, 0.7131, 0.9374], ["Al", 0.0858, 0.8723, 0.2587], ["Al", 0.8148, 0.7508, 0.1934], ["O", 0.2836, 0.0265, 0.2294], ["Al", 0.8258, 0.3293, 0.2245], ["O", 0.5374, 0.1906, 0.9384], ["N", 0.4254, 0.6834, 0.3786], ["Al", 0.336, 0.2978, 0.7339], ["O", 0.6098, 0.4994, 0.2639], ["N", 0.9223, 0.2068, 0.7694], ["Ta", 0.0865, 0.3178, 0.2051], ["O", 0.0272, 0.0062, 0.3233], ["Al", 0.1514, 0.99, 0.9684], ["Al", 0.3663, 0.0323, 0.6473], ["O", 0.1052, 0.6023, 0.4685], ["O", 0.4575, 0.6744, 0.7134], ["O", 0.4472, 0.9514, 0.9853], ["O", 0.694, 0.0239, 0.4169], ["Al", 0.0171, 0.9095, 0.7573], ["Al", 0.9669, 0.0811, 0.1855], ["N", 0.6263, 0.0227, 0.1362], ["O", 0.8755, 0.8532, 0.4702], ["O", 0.4693, 0.5179, 0.5649], ["N", 0.1818, 0.6843, 0.2082], ["O", 0.9283, 0.3749, 0.1033], ["O", 0.1226, 0.8261, 0.6769], ["O", 0.0529, 0.4795, 0.2717], ["Al", 0.6594, 0.6322, 0.9036], ["Al", 0.7421, 0.5725, 0.3108], ["O", 0.2856, 0.0466, 0.5054], ["O", 0.4505, 0.3501, 0.3304], ["O", 0.9599, 0.6553, 0.6382], ["O", 0.4683, 0.8057, 0.1463], ["O", 0.683, 0.7378, 0.2859], ["N", 0.3869, 0.5389, 0.1446], ["Ta", 0.4647, 0.9854, 0.1657], ["O", 0.8712, 0.1147, 0.0484], ["Al", 0.5051, 0.7922, 0.9865], ["Al", 0.8456, 0.1112, 0.6509], ["Al", 0.5685, 0.2288, 0.095], ["O", 0.3478, 0.902, 0.7349], ["Al", 0.8415, 0.7308, 0.5502], ["O", 0.3362, 0.4494, 0.7911], ["Al", 0.8743, 0.3625, 0.7922], ["O", 0.7992, 0.603, 0.4607], ["O", 0.2693, 0.4871, 0.3765], ["N", 0.4736, 0.9338, 0.3433], ["O", 0.8303, 0.0083, 0.2414], ["N", 0.3363, 0.2886, 0.5716], ["O", 0.588, 0.3127, 0.4954], ["O", 0.7535, 0.0098, 0.8957], ["Ta", 0.2723, 0.6302, 0.0654], ["O", 0.5143, 0.317, 0.736], ["Al", 0.113, 0.4478, 0.4209], ["Al", 0.8424, 0.4589, 0.5138], ["Al", 0.9923, 0.8015, 0.0021], ["Al", 0.4337, 0.3826, 0.4883], ["O", 0.7535, 0.3074, 0.8903], ["N", 0.8427, 0.5853, 0.18], ["O", 0.5922, 0.6455, 0.0428], ["Al", 0.9104, 0.521, 0.0162], ["Al", 0.013, 0.6242, 0.2069], ["O", 0.7052, 0.1621, 0.679], ["Al", 0.0817, 0.1852, 0.7494], ["O", 0.8774, 0.9628, 0.6983], ["N", 0.6776, 0.2469, 0.2252], ["Al", 0.6962, 0.088, 0.2727], ["O", 0.7787, 0.404, 0.3691], ["O", 0.2036, 0.8459, 0.3675], ["O", 0.0095, 0.6487, 0.0417], ["Al", 0.854, 0.6077, 0.7465], ["Al", 0.5893, 0.7664, 0.7083], ["O", 0.9329, 0.2255, 0.2835], ["Al", 0.5269, 0.7728, 0.2922], ["O", 0.8301, 0.8393, 0.0651], ["N", 0.1605, 0.8292, 0.9213], ["Al", 0.8766, 0.9882, 0.4022], ["O", 0.0554, 0.932, 0.096], ["O", 0.2685, 0.0943, 0.9896], ["Ta", 0.2577, 0.7715, 0.7972], ["O", 0.1754, 0.6144, 0.7543], ["Al", 0.413, 0.0911, 0.9141], ["O", 0.0961, 0.1568, 0.1295], ["O", 0.9804, 0.3849, 0.5009], ["O", 0.8197, 0.4597, 0.6749], ["Al", 0.6145, 0.352, 0.3403], ["N", 0.246, 0.3238, 0.1554], ["O", 0.4328, 0.1615, 0.1449], ["Al", 0.5456, 0.5176, 0.1194], ["Al", 0.8231, 0.1569, 0.8975], ["O", 0.9868, 0.4572, 0.8609], ["O", 0.8897, 0.1212, 0.4978], ["O", 0.9637, 0.7702, 0.2573], ["Al", 0.7694, 0.9868, 0.0563], ["O", 0.5897, 0.506, 0.8329], ["O", 0.5706, 0.3823, 0.041], ["O", 0.0897, 0.0393, 0.8261], ["O", 0.9281, 0.8212, 0.8584], ["Al", 0.5749, 0.2148, 0.6208]]}, "structure_after_r2scan": {"lattice_angstrom": [[11.345, 0.038, 0.019], [0.038, 11.028, 0.163], [0.019, 0.163, 11.072]], "sites_fractional": [["O", 0.0971, 0.1739, 0.5899], ["O", 0.1858, 0.5185, 0.9769], ["N", 0.1368, 0.275, 0.3749], ["O", 0.8127, 0.576, 0.9131], ["Al", 0.3101, 0.9642, 0.3743], ["O", 0.1743, 0.3016, 0.7926], ["Al", 0.1642, 0.4657, 0.827], ["O", 0.36, 0.1376, 0.7713], ["Al", 0.2609, 0.1599, 0.1299], ["O", 0.2788, 0.7072, 0.5543], ["O", 0.5095, 0.0684, 0.5895], ["O", 0.5489, 0.8174, 0.5605], ["Al", 0.4354, 0.6805, 0.5491], ["N", 0.6249, 0.7992, 0.8656], ["Al", 0.999, 0.2261, 0.4551], ["N", 0.7554, 0.7178, 0.7028], ["Al", 0.5985, 0.3417, 0.8773], ["Al", 0.4702, 0.5033, 0.7285], ["Al", 0.78, 0.8641, 0.811], ["Al", 0.1189, 0.6797, 0.6079], ["Al", 0.5649, 0.9626, 0.4831], ["Ta", 0.2606, 0.6698, 0.3716], ["Al", 0.2242, 0.2017, 0.499], ["Al", 0.3344, 0.4207, 0.2408], ["O", 0.3749, 0.7114, 0.9348], ["Al", 0.0986, 0.871, 0.2547], ["Al", 0.8201, 0.7683, 0.2192], ["O", 0.2838, 0.0247, 0.2262], ["Al", 0.8209, 0.3248, 0.2301], ["O", 0.5424, 0.1896, 0.9356], ["N", 0.4252, 0.6832, 0.3801], ["Al", 0.3311, 0.2991, 0.7332], ["O", 0.6076, 0.5029, 0.2605], ["N", 0.924, 0.2008, 0.7695], ["Ta", 0.0843, 0.3188, 0.2049], ["O", 0.0315, 0.0039, 0.3195], ["Al", 0.1585, 0.9787, 0.963], ["Al", 0.3676, 0.0392, 0.647], ["O", 0.1104, 0.6036, 0.4666], ["O", 0.4591, 0.6728, 0.7139], ["O", 0.4511, 0.9512, 0.9837], ["O", 0.689, 0.0299, 0.4229], ["Al", 0.0148, 0.9061, 0.7549], ["Al", 0.9663, 0.0785, 0.1821], ["N", 0.626, 0.0264, 0.1382], ["O", 0.8652, 0.8471, 0.4686], ["O", 0.4658, 0.5169, 0.5641], ["N", 0.1815, 0.6994, 0.2055], ["O", 0.9141, 0.3852, 0.1091], ["O", 0.1241, 0.8283, 0.6771], ["O", 0.057, 0.4832, 0.2689], ["Al", 0.6663, 0.6305, 0.8949], ["Al", 0.7334, 0.577, 0.3173], ["O", 0.2887, 0.0502, 0.5041], ["O", 0.4477, 0.3518, 0.3248], ["O", 0.9643, 0.658, 0.6366], ["O", 0.4759, 0.8055, 0.1475], ["O", 0.6805, 0.7445, 0.295], ["N", 0.3797, 0.5451, 0.1384], ["Ta", 0.4655, 0.9856, 0.1632], ["O", 0.8677, 0.1136, 0.0507], ["Al", 0.5094, 0.7879, 0.9855], ["Al", 0.8457, 0.1083, 0.6506], ["Al", 0.5694, 0.2259, 0.0939], ["O", 0.3461, 0.9031, 0.7295], ["Al", 0.8378, 0.7244, 0.558], ["O", 0.3365, 0.4471, 0.7927], ["Al", 0.8761, 0.3579, 0.7864], ["O", 0.7914, 0.601, 0.4666], ["O", 0.2676, 0.4848, 0.3731], ["N", 0.4728, 0.9363, 0.3442], ["O", 0.8306, 0.0039, 0.2481], ["N", 0.3278, 0.2937, 0.5702], ["O", 0.5795, 0.3135, 0.4929], ["O", 0.7573, 0.0067, 0.8955], ["Ta", 0.2635, 0.6373, 0.0562], ["O", 0.5155, 0.3198, 0.7329], ["Al", 0.1123, 0.4484, 0.4205], ["Al", 0.8374, 0.4539, 0.5137], ["Al", 0.9864, 0.8028, 0.0101], ["Al", 0.4286, 0.3846, 0.4845], ["O", 0.7555, 0.3047, 0.8873], ["N", 0.8435, 0.6011, 0.201], ["O", 0.5934, 0.6425, 0.035], ["Al", 0.8843, 0.5399, 0.0534], ["Al", 0.0161, 0.6324, 0.2162], ["O", 0.7096, 0.1659, 0.6733], ["Al", 0.0817, 0.1821, 0.7497], ["O", 0.8759, 0.9567, 0.6963], ["N", 0.6752, 0.2463, 0.2259], ["Al", 0.6967, 0.0853, 0.2759], ["O", 0.7731, 0.4012, 0.3709], ["O", 0.207, 0.8477, 0.3725], ["O", 0.0048, 0.6479, 0.0509], ["Al", 0.8782, 0.5909, 0.7564], ["Al", 0.5949, 0.7612, 0.7072], ["O", 0.9325, 0.2235, 0.2838], ["Al", 0.5276, 0.7751, 0.2976], ["O", 0.8324, 0.8407, 0.075], ["N", 0.1718, 0.8154, 0.9268], ["Al", 0.889, 0.9844, 0.4033], ["O", 0.0576, 0.9321, 0.091], ["O", 0.2675, 0.0894, 0.9863], ["Ta", 0.264, 0.7677, 0.7921], ["O", 0.1814, 0.6144, 0.7473], ["Al", 0.4155, 0.0949, 0.9163], ["O", 0.0924, 0.1605, 0.1272], ["O", 0.9771, 0.3854, 0.496], ["O", 0.8147, 0.4547, 0.6723], ["Al", 0.6095, 0.3518, 0.3379], ["N", 0.2414, 0.3239, 0.1535], ["O", 0.4289, 0.1622, 0.1339], ["Al", 0.5379, 0.5185, 0.1156], ["Al", 0.8234, 0.1546, 0.8974], ["O", 0.9912, 0.4675, 0.8154], ["O", 0.8949, 0.1156, 0.4978], ["O", 0.9716, 0.778, 0.2659], ["Al", 0.7658, 0.9855, 0.0568], ["O", 0.5935, 0.5048, 0.8289], ["O", 0.5667, 0.3819, 0.0398], ["O", 0.0915, 0.0314, 0.8238], ["O", 0.931, 0.8193, 0.8634], ["Al", 0.5776, 0.2162, 0.6219]]}, "notes_on_the_results": {"why_null": "Values of dielectric_dependent_pbe0_with_vibrations that aren't known to be sound are left out."}, "run_times": ["r²SCAN and HSE06 on the channel in our DFT code, 2 runs (3 to 12 atoms): 22 to 28 s each on 16 vCPUs (AMD EPYC, Intel Xeon).", "melt and quench of the film with PET-MAD, 16 runs (152 atoms): 901 to 2,633 s each on 4 vCPUs (AMD EPYC, Intel Xeon).", "relaxation of the sheet on the film with PET-MAD and D3, 16 runs (188 atoms): 543 to 1,011 s each on 4 vCPUs (AMD EPYC).", "r²SCAN+rVV10 relaxation of the stack in our DFT code, 16 runs (188 atoms): 51 to 199 s each on 16 vCPUs (AMD EPYC, Intel Xeon).", "melt, quench and vibrations of the glass with PET-MAD, on its energy's gradient, 6 runs (123 atoms): 2,535 to 4,511 s each on 4 vCPUs (Intel Xeon).", "r²SCAN relaxation of the glass in our DFT code, 6 runs (123 atoms): 158 to 336 s each on 16 vCPUs (AMD EPYC, Intel Xeon).", "levels of the glass in our DFT code, once with HSE06 and twice with dielectric-dependent PBE0, 6 runs (123 atoms): 156 to 333 s each on 16 vCPUs (AMD EPYC, Intel Xeon)."]}